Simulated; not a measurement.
{"formula": "Zr5Ti7O24", "space_group": "Pc", "property": "refractive index and optical absorption", "method": {"name": "r²SCAN by independent particles, moved to HSE06's gap, without excitons, local fields, phonons or spin–orbit coupling", "program": "dft", "known_error": "In our tests on 54 crystals with direct gaps over 1.2 eV, it missed the refractive index measured below the gap by 3% on average, while Abbe numbers were about a quarter too high, and absorption near the edge was often only half the measured."}, "notes": ["The onsets share the error of HSE06's gap. In our tests on 35 oxides of early transition metals to which it gave over 4 eV, HSE06's gap was always wider than the measured one, mostly an edge of absorption, by 1.0 eV on average.", "The remaining notes are on the crystal's structure and ground state.", "In a wide-gap oxide of Ti, V, Nb, Ta, Mo or W, the gap in r²SCAN is typically 0 to 15% below the measured edge of absorption, by our tests."], "structure": {"cell": {"a": 5.352, "b": 14.392, "c": 11.375, "beta": 118.16}, "sites": [["Zr", "2a", 0, 0.0793, 0], ["Zr", "2a", -0.0001, 0.2516, 0.466], ["Zr", "2a", 0.2874, 0.2568, 0.2207], ["Zr", "2a", 0.4994, 0.2549, 0.9707], ["Zr", "2a", 0.7786, 0.251, 0.7159], ["Ti", "2a", 0.2982, 0.4179, 0.6835], ["Ti", "2a", 0.3534, 0.0835, 0.7489], ["Ti", "2a", 0.4155, 0.4204, 0.4347], ["Ti", "2a", 0.4724, 0.0847, 0.4928], ["Ti", "2a", 0.8022, 0.4223, 0.1843], ["Ti", "2a", 0.8403, 0.0845, 0.2418], ["Ti", "2a", 0.9175, 0.419, 0.9337], ["O", "2a", 0.0141, 0.3302, 0.6259], ["O", "2a", 0.0565, 0.34, 0.328], ["O", "2a", 0.072, 0.0065, 0.1698], ["O", "2a", 0.0834, 0.3317, 0.8738], ["O", "2a", 0.0777, 0.0225, 0.4038], ["O", "2a", 0.1894, 0.4887, 0.5177], ["O", "2a", 0.1939, 0.1678, 0.8156], ["O", "2a", 0.198, 0.4902, 0.2686], ["O", "2a", 0.2263, 0.1692, 0.3536], ["O", "2a", 0.2847, 0.1814, 0.065], ["O", "2a", 0.3235, 0.1621, 0.6029], ["O", "2a", 0.4477, 0.3372, 0.5779], ["O", "2a", 0.5115, 0.3382, 0.1253], ["O", "2a", 0.5539, 0.3383, 0.8287], ["O", "2a", 0.5504, 0.0024, 0.6509], ["O", "2a", 0.5774, 0.0079, 0.909], ["O", "2a", 0.5922, 0.3347, 0.3775], ["O", "2a", 0.6928, 0.4904, 0.0182], ["O", "2a", 0.6956, 0.4869, 0.7674], ["O", "2a", 0.6945, 0.1738, 0.3105], ["O", "2a", 0.7139, 0.1636, 0.8478], ["O", "2a", 0.7669, 0.1699, 0.5606], ["O", "2a", 0.8276, 0.1657, 0.1039], ["O", "2a", 0.9457, 0.339, 0.0776]], "relaxed_in": "r²SCAN", "starting_structure": "a calculated one from the Materials Project"}, "values": {"refractive_index_at_long_wavelengths": 2.27, "electronic_permittivity": 5.13, "refractive_index_at_589_nm": 2.33, "refractive_index_at_589_nm_by_polarisation": {"along a": 2.25, "perpendicular to the ab plane": 2.34, "along b": 2.41}, "birefringence_at_long_wavelengths": 0.145, "birefringence_at_589_nm": 0.162, "abbe_number": 27, "onset_of_direct_absorption_at_1_per_μm_eV": 4.92, "onset_above_band_gap_eV": 0.08, "onset_of_direct_absorption_at_10_per_μm_eV": 5.05, "direct_absorption_at_589_nm_per_μm": 0, "efficiency_of_an_ideal_solar_cell_0.5_μm_thick_by_direct_absorption_percent": 0.0}, "ground_state": {"method": "r²SCAN", "program": "dft", "energy_above_hull_meV_per_atom": 13, "magnetic_order": "none"}, "notes_on_the_results": {"notes": ["Every transition is moved up by 1.25 eV, which makes the least direct gap 4.84 eV, as in HSE06. That is also its band gap.", "The transition across r²SCAN's least direct gap, at Γ, is forbidden or nearly so: its Kane energy 2|p|²/m is under 0.01 eV. The first transition at that point whose mean Kane energy is 1 eV or more lies 0.34 eV higher.", "The polarisations' onsets lie close together: their spread, from where one reaches 1 per μm to where all do, is 0.05 eV.", "Up to 12 eV, the mean ε₂, smoothed by 0.1 eV, has peaks of 7.7 at 6.0 eV and 7.3 at 8.9 eV."]}, "run_times": {"this_property": ["HSE06 single point with band energies (72 atoms, 8 k-points, bands at 4 k-points): 3.1 min on 32 vCPUs (Intel Xeon).", "r²SCAN single point with independent-particle optics (72 atoms, 24 k-points, 589 bands, k·p interpolation between the k-points): 2.9 min on 16 vCPUs (AMD EPYC).", "r²SCAN single point with independent-particle optics (72 atoms, 24 k-points, 1 k-point for the optics, 231 empty bands): 2.3 min on 16 vCPUs (AMD EPYC).", "Together these used 3.0 vCPU-hours."]}}